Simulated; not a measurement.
{"material": "amorphous SiO₂/largely crystalline HfO₂ with an oxide layer of 75% Nb and 25% La", "family": "dipole layers between amorphous silica and largely crystalline hafnia", "design": {"dopant": "Nb", "codopant": "La", "share": 25}, "added_cations_1e14_per_cm2": {"La": 1.81, "Nb": 5.44}, "method": "Learned potentials made this structure. NEP89 quenched the two films, and PET-MAD relaxed them, and then, with every mass set to 25 u, melted the middle of the stack at 5000 K, held it at 3200 K for 4.5 ps, cooled it to 1400 K in 9 ps and then to 100 K, and relaxed it. r²SCAN at 500 eV (PAW, Γ point, dipole correction) then relaxed it for up to 12 steps, towards 0.12 eV/Å. Atoms tagged 0 stayed where the potentials put them, and those tagged 2 moved as one body. The undoped stacks' and crystalline oxides' values were calculated beforehand in the DFT code, with the same PAW files. A threshold shift is the vacuum step of a blank, which is the same stack with a layer of HfO₂, less this stack's.", "check_against_measurements": "This method missed its check: for six elements, differences between mean shifts were 0.32 V off, where 0.25 was allowed and predicting no change gives 0.44. That supports a large change's direction, and not its size. The other quantities are unchecked. No measured shift was compared for Nb.", "limits": "There is no silicon channel, gate metal or fixed charge, and the layer was put at the interface by hand. The potentials have no explicit long-range electrostatics. PET-MAD's energies favour large dipoles more than r²SCAN's do, so it probably exaggerates differences between layers. The slab's free faces can set its gap. The melt's height is fixed by an assumed volume for each oxide, which the added thickness mostly repeats.", "note": "This is one small glass. Its step scatters from glass to glass by 0.6 to 1.2 V, depending on the layer, so only the mean of many is a prediction. A state's shares are as the DFT code divides it among the atoms, and another division would give other shares.", "zero_of_the_shifts": "The blank only adds HfO₂ to HfO₂, which should shift nothing, yet its vacuum step lies 0.26 ± 0.05 V from that of the stack with no layer, for an unknown cause. So the zero of these shifts is unsure by about that much, and those from the blank were mostly more negative than the measured ones. This layer's mean shift is negative from the blank and positive from the stack with no layer, so the calculation doesn't show which way it moves a threshold.", "threshold_shift_of_all_cells_V": {"mean": -0.256, "standard_error": 0.071, "cells": 127, "mean_from_the_stack_with_no_layer": 0.009}, "r2SCAN": {"vacuum_step_hafnia_less_silica_eV": -2.701, "slab_gap_eV": 2.992, "highest_filled_state_shares": {"Si": 0.03, "O": 0.95, "Hf": 0.0, "Nb": 0.0, "La": 0.02}, "lowest_empty_state_shares": {"Si": 0.0, "O": 0.3, "Hf": 0.03, "Nb": 0.67, "La": 0.0}, "threshold_shift_V": 0.396, "largest_force_left_eV_per_angstrom": 0.332, "dopants": {"La": {"effective_coordination_number": 4.6, "oxygen_bond_angstrom": 2.397, "share_of_its_oxygens_on_Si": 0.44, "share_of_its_oxygens_on_Hf": 0.0}, "Nb": {"effective_coordination_number": 4.64, "oxygen_bond_angstrom": 1.924, "share_of_its_oxygens_on_Si": 0.28, "share_of_its_oxygens_on_Hf": 0.4}}, "Si_O_Si_bridges": 43, "oxygens_on_one_Si": 10, "O_O_bonds": 0}, "structure_from_the_learned_potentials": {"cell_angstrom": [10.5, 10.5, 30.0], "elements": "Si O Si Si Si O O Si O O Si O O O O O Si O Si O O O O Si O Si Si O O O O Si O O O Si Si Si O O O Si Si Si Si O Si O O O O O O Si O O Si O O O O O O O O O Si O O Si O O Hf Hf O O O O Hf O Hf O O O O O O O Hf O O O O Hf Hf O O O Hf Hf O O Hf Hf O O O Hf O O O O O O O Hf Hf O Hf O O O O O O O O Hf O Hf O Hf Hf O O Hf O Hf O Hf O Hf Hf O O O O Nb Nb O O O O Nb O O Nb O O Nb O O O O O La O Nb O La", "tags": "00010100000110000111010101100011010000111011011010101100001101001110101121222121112211121121222212212221221122112221221111221112121121122122111111111111111111111111111111", "positions_angstrom": [[4.517, 4.554, 6.307], [3.075, 4.313, 7.0], [4.161, 9.939, 6.324], [8.086, 9.889, 12.974], [8.043, 7.101, 6.39], [4.132, 0.986, 10.324], [4.951, 3.144, 5.65], [3.866, 0.668, 8.805], [1.1, 3.578, 8.667], [8.564, 9.489, 8.755], [5.426, 1.963, 6.667], [9.881, 0.387, 10.64], [0.782, 1.904, 12.142], [9.339, 2.092, 8.395], [1.422, 2.11, 6.56], [8.844, 5.83, 5.793], [1.598, 0.598, 7.14], [5.749, 7.662, 18.982], [4.34, 1.493, 11.847], [8.235, 9.125, 11.512], [9.036, 8.365, 6.452], [2.763, 8.93, 10.803], [6.899, 2.22, 7.233], [6.884, 8.798, 15.567], [2.257, 0.732, 8.619], [5.147, 6.675, 11.04], [9.245, 9.445, 10.242], [7.51, 6.721, 7.887], [4.508, 1.939, 8.021], [8.569, 0.456, 6.498], [0.984, 9.648, 12.366], [1.283, 8.451, 11.301], [5.689, 4.797, 7.414], [3.096, 5.393, 13.281], [2.621, 10.382, 6.105], [6.006, 6.187, 8.186], [9.541, 4.578, 6.509], [8.461, 1.982, 7.014], [3.634, 6.122, 10.821], [5.223, 8.312, 11.02], [0.037, 8.425, 10.237], [9.264, 9.726, 7.288], [2.421, 5.68, 11.797], [4.033, 9.08, 11.828], [1.624, 3.633, 7.114], [6.96, 0.516, 13.05], [0.077, 0.477, 12.117], [5.227, 0.574, 5.852], [5.96, 6.08, 9.79], [0.638, 4.596, 6.249], [1.769, 4.327, 11.238], [5.017, 7.252, 7.465], [9.442, 0.243, 13.255], [6.721, 2.119, 13.11], [9.304, 4.631, 8.142], [4.519, 5.859, 5.316], [5.155, 7.275, 5.839], [0.322, 10.137, 7.333], [7.673, 8.822, 14.144], [5.742, 2.342, 11.848], [6.736, 7.377, 5.455], [3.635, 4.735, 17.237], [4.384, 8.617, 5.417], [4.37, 9.854, 7.964], [1.388, 6.94, 11.886], [9.868, 3.538, 10.623], [0.494, 3.487, 11.818], [8.979, 3.137, 5.992], [5.56, 6.281, 12.579], [10.008, 3.449, 9.027], [3.335, 2.365, 12.709], [0.188, 4.156, 13.225], [3.692, 2.84, 23.164], [1.863, 6.533, 20.524], [8.936, 1.43, 22.679], [3.694, 1.468, 24.638], [1.945, 3.958, 22.862], [7.013, 2.863, 17.178], [0.194, 2.844, 23.159], [7.092, 2.532, 20.94], [5.36, 1.158, 20.526], [7.899, 8.335, 16.773], [5.441, 1.43, 22.678], [3.69, 6.728, 24.609], [0.186, 2.569, 21.008], [1.959, 8.208, 19.326], [8.85, 10.316, 18.987], [1.948, 9.215, 22.85], [5.535, 6.366, 20.56], [1.457, 1.76, 15.303], [7.193, 4.289, 24.683], [0.185, 5.28, 20.759], [3.689, 4.286, 24.684], [0.196, 8.098, 23.13], [5.441, 5.436, 24.248], [8.941, 3.955, 22.867], [8.904, 7.773, 19.057], [3.699, 9.524, 24.668], [8.946, 0.174, 24.256], [0.102, 9.087, 19.129], [5.441, 3.956, 22.872], [0.195, 4.288, 24.677], [7.196, 8.095, 23.134], [3.642, 3.91, 19.185], [0.192, 6.728, 24.602], [5.438, 6.683, 22.656], [3.688, 2.538, 21.06], [8.982, 6.39, 20.565], [5.45, 9.213, 22.853], [1.945, 6.688, 22.652], [5.302, 2.597, 19.127], [1.309, 4.85, 15.85], [7.19, 1.47, 24.64], [0.197, 9.526, 24.668], [0.195, 1.469, 24.629], [8.92, 1.17, 20.569], [3.697, 8.096, 23.132], [7.19, 6.728, 24.611], [7.118, 3.68, 19.139], [3.916, 7.836, 20.93], [8.896, 2.66, 19.234], [1.738, 5.298, 18.801], [8.937, 6.685, 22.653], [7.2, 9.525, 24.673], [2.958, 6.906, 15.44], [7.268, 5.223, 20.606], [0.315, 0.048, 20.553], [1.944, 5.436, 24.241], [0.118, 7.81, 20.98], [7.19, 2.842, 23.165], [3.622, 5.328, 20.637], [7.238, 9.129, 19.397], [8.942, 5.436, 24.243], [5.423, 5.076, 18.882], [7.213, 7.797, 21.025], [5.448, 0.174, 24.257], [1.949, 1.432, 22.677], [0.161, 3.793, 19.241], [8.945, 9.213, 22.851], [1.948, 0.174, 24.254], [9.277, 1.152, 15.915], [1.944, 1.31, 20.62], [3.954, 8.8, 19.165], [7.97, 3.042, 13.321], [3.751, 8.183, 13.173], [1.981, 2.655, 19.111], [4.394, 10.488, 12.501], [5.132, 6.081, 17.043], [8.822, 6.61, 17.143], [9.129, 5.857, 15.586], [0.314, 7.208, 17.304], [5.638, 7.71, 15.557], [5.752, 2.318, 14.489], [5.938, 1.643, 16.244], [4.232, 1.877, 16.633], [7.15, 0.026, 20.861], [1.917, 6.163, 16.858], [7.003, 5.874, 17.205], [3.471, 0.048, 20.262], [4.378, 6.662, 14.09], [0.95, 10.345, 17.816], [3.701, 7.271, 17.756], [0.089, 3.068, 17.34], [5.533, 10.203, 18.922], [9.09, 5.204, 18.659], [3.129, 3.268, 14.713], [6.346, 10.277, 16.007], [0.365, 1.308, 16.695], [5.085, 5.255, 15.296], [9.446, 3.575, 14.927]]}, "structure_after_r2SCAN": {"cell_angstrom": [10.5, 10.5, 30.0], "elements": "Si O Si Si Si O O Si O O Si O O O O O Si O Si O O O O Si O Si Si O O O O Si O O O Si Si Si O O O Si Si Si Si O Si O O O O O O Si O O Si O O O O O O O O O Si O O Si O O Hf Hf O O O O Hf O Hf O O O O O O O Hf O O O O Hf Hf O O O Hf Hf O O Hf Hf O O O Hf O O O O O O O Hf Hf O Hf O O O O O O O O Hf O Hf O Hf Hf O O Hf O Hf O Hf O Hf Hf O O O O Nb Nb O O O O Nb O O Nb O O Nb O O O O O La O Nb O La", "tags": "00010100000110000111010101100011010000111011011010101100001101001110101121222121112211121121222212212221221122112221221111221112121121122122111111111111111111111111111111", "positions_angstrom": [[4.517, 4.554, 6.307], [3.075, 4.313, 7.0], [4.161, 9.939, 6.324], [8.057, 9.599, 12.87], [8.043, 7.101, 6.39], [4.1, 0.896, 10.346], [4.951, 3.144, 5.65], [3.866, 0.668, 8.805], [1.1, 3.578, 8.667], [8.564, 9.489, 8.755], [5.426, 1.963, 6.667], [9.756, 0.26, 10.743], [0.693, 1.752, 12.191], [9.339, 2.092, 8.395], [1.422, 2.11, 6.56], [8.844, 5.83, 5.793], [1.598, 0.598, 7.14], [5.474, 7.414, 19.014], [4.339, 1.37, 11.868], [8.33, 8.772, 11.471], [9.036, 8.365, 6.452], [2.816, 8.798, 10.809], [6.899, 2.22, 7.233], [6.69, 8.603, 15.506], [2.257, 0.732, 8.619], [5.13, 6.535, 11.057], [9.261, 9.309, 10.212], [7.51, 6.721, 7.887], [4.508, 1.939, 8.021], [8.569, 0.456, 6.498], [1.001, 9.515, 12.322], [1.309, 8.345, 11.228], [5.689, 4.797, 7.414], [2.98, 5.256, 13.24], [2.621, 10.382, 6.105], [6.006, 6.187, 8.186], [9.541, 4.578, 6.509], [8.461, 1.982, 7.014], [3.624, 5.98, 10.798], [5.244, 8.165, 11.128], [0.123, 8.393, 10.107], [9.264, 9.726, 7.288], [2.376, 5.535, 11.726], [4.036, 8.945, 11.888], [1.624, 3.633, 7.114], [7.043, 0.302, 12.595], [0.013, 0.301, 12.184], [5.227, 0.574, 5.852], [5.967, 6.02, 9.793], [0.638, 4.596, 6.249], [1.772, 4.14, 11.222], [5.017, 7.252, 7.465], [9.422, -0.117, 13.338], [6.954, 1.909, 12.758], [9.304, 4.631, 8.142], [4.519, 5.859, 5.316], [5.155, 7.275, 5.839], [0.322, 10.137, 7.333], [7.413, 8.654, 14.042], [5.725, 2.238, 11.79], [6.736, 7.377, 5.455], [3.351, 4.504, 17.227], [4.384, 8.617, 5.417], [4.37, 9.854, 7.964], [1.352, 6.806, 11.768], [9.868, 3.5, 10.622], [0.47, 3.337, 11.811], [8.979, 3.137, 5.992], [5.479, 6.077, 12.608], [10.008, 3.449, 9.027], [3.346, 2.214, 12.777], [0.256, 4.02, 13.248], [3.414, 2.53, 23.163], [1.573, 6.297, 20.505], [8.657, 1.119, 22.677], [3.416, 1.158, 24.637], [1.667, 3.648, 22.86], [6.802, 2.731, 17.231], [-0.085, 2.533, 23.158], [6.762, 2.256, 20.941], [5.078, 0.907, 20.517], [7.774, 8.107, 16.635], [5.163, 1.119, 22.677], [3.412, 6.417, 24.608], [-0.075, 2.287, 21.02], [1.666, 8.004, 19.295], [8.529, 10.079, 18.963], [1.669, 8.904, 22.849], [5.264, 6.095, 20.557], [0.77, 1.617, 15.121], [6.915, 3.978, 24.681], [-0.078, 5.001, 20.774], [3.411, 3.975, 24.683], [-0.082, 7.788, 23.129], [5.163, 5.126, 24.247], [8.663, 3.645, 22.866], [8.598, 7.533, 19.034], [3.42, 9.214, 24.667], [8.667, -0.137, 24.255], [-0.196, 8.817, 18.95], [5.162, 3.646, 22.871], [-0.083, 3.978, 24.676], [6.917, 7.784, 23.133], [3.362, 3.678, 19.162], [-0.086, 6.418, 24.601], [5.16, 6.373, 22.655], [3.423, 2.264, 21.071], [8.728, 6.127, 20.54], [5.172, 8.902, 22.852], [1.667, 6.377, 22.651], [4.986, 2.326, 19.091], [0.975, 4.62, 15.932], [6.912, 1.16, 24.638], [-0.081, 9.215, 24.667], [-0.084, 1.159, 24.628], [8.675, 0.894, 20.551], [3.419, 7.785, 23.13], [6.912, 6.418, 24.609], [6.807, 3.41, 19.154], [3.61, 7.563, 20.934], [8.612, 2.447, 19.315], [1.457, 5.082, 18.796], [8.659, 6.374, 22.652], [6.921, 9.214, 24.672], [2.752, 6.619, 15.443], [7.006, 4.972, 20.583], [0.082, -0.19, 20.366], [1.666, 5.126, 24.24], [-0.164, 7.531, 20.966], [6.912, 2.531, 23.164], [3.346, 5.07, 20.623], [6.953, 8.882, 19.451], [8.664, 5.125, 24.242], [5.148, 4.82, 18.876], [6.946, 7.518, 21.042], [5.17, -0.137, 24.256], [1.67, 1.121, 22.675], [-0.112, 3.534, 19.225], [8.667, 8.903, 22.85], [1.67, -0.136, 24.253], [8.539, 1.131, 15.835], [1.677, 1.073, 20.614], [3.675, 8.546, 19.182], [8.285, 2.743, 12.706], [3.702, 8.032, 13.221], [1.72, 2.43, 19.113], [4.4, 10.364, 12.532], [4.887, 5.852, 17.055], [8.586, 6.374, 17.106], [8.835, 5.628, 15.529], [0.048, 7.013, 17.295], [5.447, 7.509, 15.555], [6.436, 2.229, 14.322], [6.065, 1.503, 16.0], [4.303, 1.822, 16.068], [6.898, -0.233, 20.9], [1.682, 5.96, 16.848], [6.754, 5.71, 17.27], [3.17, -0.207, 20.244], [4.275, 6.452, 14.076], [0.402, 9.996, 17.473], [3.447, 7.026, 17.77], [-0.232, 2.664, 17.384], [5.258, 9.94, 18.982], [8.899, 4.985, 18.636], [2.648, 3.105, 14.683], [6.154, 10.064, 15.977], [-0.27, 1.02, 16.5], [4.909, 5.038, 15.32], [9.168, 3.445, 14.665]]}, "run_times": ["melt and quench of 2 cells with the learned potential PET-MAD, 64 runs (170 atoms): 2,543 to 5,488 s each on 4 vCPUs (AMD EPYC, Intel Xeon).", "r²SCAN relaxation, 128 runs (170 atoms): 110 to 845 s each on 16 vCPUs (AMD EPYC, Intel Xeon).", "HSE06 single point, 4 runs (170 atoms): 463 to 545 s each on 16 vCPUs (AMD EPYC)."]}